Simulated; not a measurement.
{"formula": "SrIr6In6", "space_group": "Immm", "property": "electric field gradients and quadrupole couplings", "method": {"name": "r²SCAN", "program": "dft", "known_error": "These runs use's own PAW data, which differ from the ground state's."}, "notes": ["The gradients are for atoms at rest. Vzz is the tensor's principal value of largest size. A coupling is the size of eQVzz/h, for the isotope's tabulated quadrupole moment Q (Stone, IAEA, INDC(NDS)-0833, 2021). A site's number counts its element's sites in the structure's order.", "Spin–orbit coupling is left out, which can move the gradients at and beside Ir and In. In our tests it moved some heavy elements' by next to nothing, and Bi's in Bi₂Se₃ by over half."], "caution": "Some of these results are doubtful; see the notes after them.", "values": {"sites": {"Sr": {"Vzz_1e21_V_per_m2": -0.82, "asymmetry": 0.88, "isotope": "87Sr", "quadrupole_coupling_size_MHz": 6.07, "highest_NQR_line_MHz": 0.946}, "Ir1": {"Vzz_1e21_V_per_m2": -20.5, "asymmetry": 0.21, "Vzz_axis": "along c", "isotope": "191Ir", "quadrupole_coupling_size_MHz": 404, "highest_NQR_line_MHz": 203}, "Ir2": {"Vzz_1e21_V_per_m2": -19.7, "asymmetry": 0.14, "Vzz_axis": "at 51° to its shortest bond (to In)", "isotope": "191Ir", "quadrupole_coupling_size_MHz": 388, "highest_NQR_line_MHz": 195}, "In1": {"Vzz_1e21_V_per_m2": 7.77, "asymmetry": 0.36, "isotope": "115In", "quadrupole_coupling_size_MHz": 145, "highest_NQR_line_MHz": 23.9}, "In2": {"Vzz_1e21_V_per_m2": -19.0, "asymmetry": 0.36, "isotope": "115In", "quadrupole_coupling_size_MHz": 355, "highest_NQR_line_MHz": 58.5}, "In3": {"Vzz_1e21_V_per_m2": -19.4, "asymmetry": 0.4, "isotope": "115In", "quadrupole_coupling_size_MHz": 362, "highest_NQR_line_MHz": 59.6}}}, "structure": {"cell": {"a": 5.613, "b": 8.992, "c": 9.673}, "sites": [["Sr", "2a", 0, 0, 0], ["Ir", "4h", 0, 0.2565, 0.5], ["Ir", "8k", 0.25, 0.25, 0.25], ["In", "4g", 0, 0.3396, 0], ["In", "4i", 0, 0, 0.3411], ["In", "4j", 0.5, 0, 0.1766]], "relaxed_in": "r²SCAN", "starting_structure": "a calculated one from the Alexandria database"}, "ground_state": {"method": "r²SCAN", "program": "dft", "energy_above_hull_meV_per_atom": 46, "magnetic_order": "none"}, "notes_on_the_results": {"notes": ["By Löwdin's projections in the DFT code, Ir1's d orbitals hold 8.11 electrons, and dxy + dx²−y² − (dxz + dyz)/2 − dz² is +0.19, with z along the axis of Vzz; Ir2's d orbitals hold 8.11 electrons, and dxy + dx²−y² − (dxz + dyz)/2 − dz² is +0.19, with z along the axis of Vzz. These counts move charge from anions to cations, so they compare only between sites with like neighbours, and to about 0.03 electron. A positive imbalance makes Vzz more positive, but uneven p orbitals, which aren't counted, often outweigh it.", "The gradient at Ir1 and Ir2 is less sure than the known error says.", "At Sr, In1, In2 and In3, a coarser mesh of k-points may change the gradient by up to a quarter, or by 0.04 × 10²¹ V/m² where it is small.", "Where the asymmetry is near 1, Vzz's sign and axis say little."]}, "run_times": {"this_property": ["r²SCAN single point with electric field gradients (13 atoms, 768 k-points): 2.5 min on 4 vCPUs (Intel Xeon).", "r²SCAN single point with electric field gradients on a coarser k-mesh as a check (13 atoms, 360 k-points): 78 s on 4 vCPUs (Intel Xeon).", "r²SCAN single point (13 atoms, 360 k-points): 16 s on 16 vCPUs (AMD EPYC).", "Together these used 19 vCPU-minutes."]}}